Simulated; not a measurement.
{"formula": "ScZrTi", "space_group": "P-3m1", "property": "electric field gradients and quadrupole couplings", "method": {"name": "r²SCAN", "program": "dft", "known_error": "In our tests on 74 crystals, none a known magnet or with a U, 83 quadrupole couplings lay typically 10% from the measured ones, but small ones can be far off, and in four salts with nearly degenerate d orbitals Fe's Mössbauer splittings were mostly 1.6 to 3 times too large."}, "notes": ["The gradients are for atoms at rest. Vzz is the tensor's principal value of largest size. A coupling is the size of eQVzz/h, for the isotope's tabulated quadrupole moment Q (Stone, IAEA, INDC(NDS)-0833, 2021).", "The gradients are those of the magnetic state, whose order, uneven filling of the orbitals or slight distortion can give a site a gradient or an asymmetry that the structure's symmetry forbids. Where it makes a site's atoms differ, the largest is given. An NQR line leaves out the hyperfine field of that order, which would split it.", "The remaining notes are on the crystal's structure and ground state.", "r²SCAN can give a metal moments that are too large, or that the real one lacks, and can choose the wrong order."], "caution": "Some of these results are doubtful; see the notes after them.", "structure": {"cell": {"a": 3.165, "c": 15.057}, "sites": [["Sc", "2d", "1/3", "2/3", 0.0907], ["Zr", "2d", "1/3", "2/3", 0.7314], ["Ti", "2d", "1/3", "2/3", 0.4276]], "relaxed_in": "r²SCAN", "starting_structure": "a calculated one from the Alexandria database"}, "values": {"sites": {"Sc": {"Vzz_1e21_V_per_m2": -1.2, "asymmetry": 0.0, "Vzz_axis": "along c", "isotope": "45Sc", "quadrupole_coupling_size_MHz": 6.4, "highest_NQR_line_MHz": 1.37}, "Zr": {"Vzz_1e21_V_per_m2": 4.82, "asymmetry": 0.0, "isotope": "91Zr", "quadrupole_coupling_size_MHz": 20.5, "highest_NQR_line_MHz": 6.15}, "Ti": {"Vzz_1e21_V_per_m2": 2.81, "asymmetry": 0.0, "isotope": "49Ti", "quadrupole_coupling_size_MHz": 16.8, "highest_NQR_line_MHz": 3.59}}}, "ground_state": {"method": "r²SCAN", "program": "dft", "energy_above_hull_meV_per_atom": 83, "magnetic_order": "ferromagnetic", "kind_of_order_is_decided_in_this_method": false}, "notes_on_the_results": {"notes": ["At Zr and Ti, a coarser mesh of k-points may change the gradient by up to a quarter, or by 0.04 × 10²¹ V/m² where it is small.", "The remaining notes are on the crystal's structure and ground state.", "The magnetic order is undecided, since the lowest states are too close to rank with confidence."]}, "run_times": {"this_property": ["r²SCAN single point with electric field gradients, 2 runs (6 atoms, spin-polarised): 32 s (1,800 k-points) and 79 s (3,528 k-points) on 16 vCPUs (AMD EPYC)."]}}